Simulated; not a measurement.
{"film": "amorphous In–Ga oxide (In:Ga = 1:2)", "defect": "one added H", "method": "Plane-wave PAW DFT in VASP 6.6.1, with the potentials In_d, Ga_d_GW, Zn, O and H, at 450 eV, in a periodic amorphous cell of about 72 metal atoms, made self-consistent at the one k-point (¼, ¼, ¼). Each run begins with a rough one in PBEsol, which in a charged cell gives a BRMIX warning, as it starts from neutral atoms. Every run is a single point at a structure that r²SCAN relaxed in our DFT code, in a cell that a learned potential had quenched. A defect's structure is a minimum from a search about one site. It needn't be the lowest there, nor its charge the stable one. The cell has one defect for about 100 O, and a uniform background cancels any charge. Its O are matched to the perfect film's by the least movement, which also names any vacant site, and a distance from the defect is from the nearest of that site and its H. The O K edge is the absorption of X-rays by one O's 1s electron, in the dipole approximation, as the mean of three polarisations. The cell is made self-consistent, without spin, with a whole 1s electron or half of one taken from that O and from the cell, in the meta-GGA r²SCAN or LAK. With that density held, the empty levels are found at four special k-points. A line's energy is its level, plus the cost in total energy of the whole hole in the same functional, plus one constant for each method, which puts crystalline ZnO's highest peak at 537.6 eV, the median of seven published spectra, which span 1.1 eV. Lines are Gaussians, 1 eV wide at half height, and there are no vibrations or excitations of a second electron. Everything is for 528 to 548 eV. The edge is where the cross-section first reaches 0.25 Mb, the mean energy is weighted by it, and a peak is a maximum that stands out by 3% of the highest. An initial-state shift is the depth of r²SCAN's 1s level with no hole, less the mean in the perfect cell. For that, the levels of the half of the atoms that lie furthest from the defect are aligned with the perfect cell's. The O is the hydroxyl's, or at a vacancy the one within 4 Å whose level the vacancy changes most, up or down. It's compared with the O at the same site of the perfect film. A film's spectrum would be the mean over all its O. The initial-state shifts aren't corrected for the charged defect's periodic images or background. In, Ga and Zn count as bonded to O within 2.65, 2.35 and 2.5 Å, and to H within 2.45, 2.2 and 2.25, and H to O within 1.3.", "film's_making": "The film is modelled by 8 cubic, periodic and stoichiometric cells of 180 atoms, with no surface and no hydrogen of their own. A learned potential cooled each from a melt, at 10 K/ps from 1,900 to 700 K, at no pressure. r²SCAN relaxed the cells to zero pressure, though a cube keeps a shear stress of about 1 GPa, and aged them: it put a vacancy (neutral, and +2) or a proton at each O, or a hydride beside each metal atom, relaxed, undid that and relaxed again, and kept any form that was over 0.04 eV lower with no O–O or metal–metal bond. A wider search can still find lower ones. A sputtered or ALD film isn't made so, and its structure may differ.", "known_errors": "At three sites in r²SCAN with a whole hole, a 3×3×3 mesh in place of the four k-points changed the cross-section by 1% on average, and moved the edge and peaks by at most 0.1 eV, though a faint peak can come or go. No larger cell was tried, and no second code has repeated a spectrum.", "lab_check": "Six measured peaks of crystalline β-Ga₂O₃, In₂O₃ and Mg(OH)₂ were compared with our nearest ones. On the scale that we had fixed beforehand, from the highest peaks of ZnO and MgO, r²SCAN's with a whole hole were 1.0 eV off on average, or 30% of the peaks' spacing, which misses our bar of 15%. That matched different peaks of MgO, so after seeing the spectra we set the scale here on ZnO alone. On it the miss is 0.5 eV (15%) with a whole hole in either functional, which is no fresh test. Half a hole does as well on the oxides, but gives no separate first peak in the hydroxide. The heights weren't checked, and we found no measured spectrum of a film like these or of a defect.", "series": "O K edges: added H atoms in amorphous In–Ga oxide (In:Ga = 1:2)", "cell": {"name": "cell 3, site 88", "atoms_with_no_defect": "In24 Ga48 O108", "side_Å": 12.97, "film's_density_g/cm³": 5.82}, "charge": "+1", "hydrogen_is": "a hydroxyl", "atoms_within_4_Å_of_the_defect_or_described_below,_by_their_numbers_in_this_cell,_xyz_in_Å": "H 180: 0.00 0.00 0.00; O 125: 0.01 0.65 -0.76; O 73: -0.12 -1.13 1.12; In 0: -1.14 -2.13 -0.45; In 11: 2.09 1.26 -0.36; In 5: -1.69 -0.08 2.06; Ga 60: -1.00 2.50 -0.41; Ga 68: 0.23 0.02 -2.72; O 147: 2.72 -0.48 0.42; O 81: -2.04 1.71 0.97; O 89: -1.14 -1.22 -2.42; O 88: -2.81 -1.04 0.56; O 82: 0.81 2.99 0.18; Ga 53: 1.09 -1.88 2.30; O 93: 1.96 0.80 -2.41; O 134: 0.77 -2.89 -1.25; O 162: -2.23 1.84 -1.67; In 17: -3.62 0.70 -0.51; O 137: 1.97 -0.55 3.20; In 10: 3.10 -2.37 -0.41; O 100: 0.55 2.35 3.11", "O": "atom 125", "is": "a hydroxyl's O", "neighbours_(and_how_many_O_each_metal_has)": "Ga at 2.08 Å (5 O), Ga at 2.13 Å (5 O), In at 2.20 Å (6 O); H at 1.000 Å", "from_the_defect_Å": 1.0, "in_the_perfect_film": "Ga at 1.86 Å (4 O), Ga at 1.95 Å (5 O), In at 2.13 Å (6 O)", "moved_from_there_Å": 0.24, "initial-state_shift_in_r²SCAN_eV": 0.5, "of_which_the_change_from_the_perfect_film_eV": 1.0, "absorption_in_the_perfect_film": {"cross-section_in_Mb_at_every_0.5_eV_from_528_eV": {"r²SCAN, whole hole": "0.00 0.00 0.00 0.00 0.00 0.01 0.03 0.10 0.23 0.46 0.79 1.06 1.04 0.82 0.63 0.58 0.61 0.62 0.62 0.60 0.61 0.60 0.57 0.57 0.64 0.76 0.84 0.78 0.62 0.49 0.44 0.41 0.41 0.44 0.43 0.40 0.43 0.47 0.43 0.39 0.37", "r²SCAN, half a hole": "0.00 0.00 0.00 0.00 0.01 0.03 0.07 0.14 0.27 0.48 0.71 0.90 1.01 0.97 0.74 0.63 0.70 0.74 0.71 0.71 0.71 0.68 0.66 0.67 0.70 0.79 0.91 0.93 0.79 0.69 0.60 0.55 0.56 0.52 0.48 0.49 0.54 0.53 0.49 0.43 0.44", "LAK, whole hole": "0.00 0.00 0.00 0.00 0.00 0.01 0.04 0.11 0.24 0.47 0.81 1.04 0.99 0.76 0.59 0.56 0.59 0.60 0.61 0.56 0.57 0.58 0.55 0.54 0.60 0.70 0.79 0.77 0.63 0.50 0.45 0.42 0.42 0.45 0.42 0.39 0.42 0.46 0.43 0.39 0.37"}, "peaks_in_eV_(and_Mb)": {"r²SCAN, whole hole": "533.7 (1.09), 536.9 (0.62), 541.0 (0.84), 544.5 (0.45), 546.5 (0.47)", "r²SCAN, half a hole": "534.1 (1.02), 536.4 (0.74), 541.3 (0.95), 546.1 (0.55)", "LAK, whole hole": "533.6 (1.06), 536.8 (0.61), 541.1 (0.80), 544.5 (0.45), 546.5 (0.46)"}, "edge_eV": {"r²SCAN, whole hole": 532.04, "r²SCAN, half a hole": 531.95, "LAK, whole hole": 532.03}, "mean_energy_eV": {"r²SCAN, whole hole": 539.08, "r²SCAN, half a hole": 539.33, "LAK, whole hole": 539.1}}, "absorption_with_the_defect": {"cross-section_in_Mb_at_every_0.5_eV_from_528_eV": {"r²SCAN, whole hole": "0.00 0.00 0.00 0.00 0.00 0.00 0.00 0.00 0.01 0.03 0.09 0.22 0.43 0.76 0.95 0.86 0.66 0.61 0.64 0.77 0.86 0.84 0.84 0.93 1.24 1.50 1.34 1.04 0.80 0.60 0.47 0.44 0.42 0.40 0.39 0.37 0.36 0.34 0.34 0.34 0.32", "r²SCAN, half a hole": "0.00 0.00 0.00 0.00 0.00 0.00 0.00 0.01 0.02 0.06 0.12 0.23 0.41 0.63 0.80 0.81 0.72 0.55 0.51 0.62 0.66 0.64 0.62 0.68 0.90 1.22 1.56 1.77 1.67 1.22 0.84 0.68 0.60 0.57 0.54 0.50 0.44 0.44 0.44 0.42 0.40", "LAK, whole hole": "0.00 0.00 0.00 0.00 0.00 0.00 0.00 0.00 0.01 0.03 0.09 0.19 0.39 0.72 0.95 0.89 0.67 0.58 0.62 0.75 0.87 0.85 0.84 0.90 1.12 1.40 1.31 1.02 0.80 0.63 0.49 0.43 0.42 0.40 0.39 0.38 0.37 0.34 0.33 0.34 0.32"}, "peaks_in_eV_(and_Mb)": {"r²SCAN, whole hole": "535.0 (0.96), 540.5 (1.50)", "r²SCAN, half a hole": "535.3 (0.83), 541.6 (1.78)", "LAK, whole hole": "535.1 (0.97), 540.6 (1.42)"}, "edge_eV": {"r²SCAN, whole hole": 533.6, "r²SCAN, half a hole": 533.58, "LAK, whole hole": 533.68}, "mean_energy_eV": {"r²SCAN, whole hole": 539.85, "r²SCAN, half a hole": 540.55, "LAK, whole hole": 539.9}}, "change_from_the_perfect_film_eV": {"edge": {"r²SCAN, whole hole": 1.55, "r²SCAN, half a hole": 1.63, "LAK, whole hole": 1.65}, "mean energy": {"r²SCAN, whole hole": 0.77, "r²SCAN, half a hole": 1.23, "LAK, whole hole": 0.8}}, "run_times": ["r²SCAN ground state, with core levels and field gradients, in VASP, 2 runs (180 to 181 atoms): 780 to 1,068 s each on 16 vCPUs (AMD EPYC, Intel Xeon).", "r²SCAN single point with a core hole, and its absorption at that density, in VASP, 2 runs (180 to 181 atoms): 2,412 to 2,835 s each on 16 vCPUs (AMD EPYC, Intel Xeon).", "r²SCAN single point with half a core hole, and its absorption at that density, in VASP, 2 runs (180 to 181 atoms): 3,211 to 3,784 s each on 16 vCPUs (AMD EPYC).", "LAK single point with a core hole, and its absorption at that density, in VASP, 2 runs (180 to 181 atoms): 2,557 to 2,870 s each on 16 vCPUs (AMD EPYC).", "LAK ground state, with core levels and field gradients, in VASP, 2 runs (180 to 181 atoms): 976 to 1,046 s each on 16 vCPUs (AMD EPYC, Intel Xeon)."]}